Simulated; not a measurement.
{"formula": "MgTi3N", "space_group": "Pm-3m", "property": "Bader charges", "method": {"name": "r²SCAN, with Bader's analysis of the density", "program": "our DFT code", "known_error": "In our tests on over 100 crystals, our DFT code's and VASP's mean charges of an element differed by 0.01 e in the median, and by about 0.3 e at most, in perchlorates, where our DFT code's match a calculation with all the electrons."}, "notes": ["A Bader charge is not an oxidation state: in a salt it's usually smaller, and in an alloy it also counts how the atoms share the space.", "Our own script averages the atoms' charges, and gives any maximum of the density on a bond between two like atoms of a non-metal or metalloid to those atoms.", "Electrons between the atoms, as in an electride, count as an atom's unless the density has a maximum there."], "structure": {"cell": {"a": 4.178}, "sites": [["Mg", "1a", 0, 0, 0], ["Ti", "3c", 0, 0.5, 0.5], ["N", "1b", 0.5, 0.5, 0.5]], "relaxed_in": "r²SCAN", "starting_structure": "a calculated one from the Open Quantum Materials Database"}, "values": {"mean_charges_e": {"Mg": 1.44, "Ti": 0.3, "N": -2.35}, "mean_basin_volumes_Å3": {"Mg": 6.1, "Ti": 17.7, "N": 13.9}}, "ground_state": {"method": "r²SCAN", "program": "our DFT code", "energy_above_hull_meV_per_atom": 97, "magnetic_order": "none"}, "run_times": {"this_property": ["Our DFT code, r²SCAN single point with Bader charges (5 atoms, 1,372 k-points): 8 s on 4 vCPUs (AMD EPYC)."]}}